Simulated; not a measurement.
{"formula": "Mo3Ni", "space_group": "Cmmm", "property": "magnetic ground state among collinear orders", "method": {"name": "r²SCAN", "program": "dft", "known_error": "On metals of V to Ni other than oxides and halides in our tests, it told rightly whether a magnet has a net moment or is an antiferromagnet in 82 of 96, made strong magnets' net moments 14% too large on average, and gave moments to 13 of 22 that have no magnetic order. Its competing phases and elements may have used any of our builds. Put on one zero, their energies agreed within 0.13 meV per atom in nine of ten, but about one magnetic run in fifty ended in another state."}, "notes": ["The moments are spins alone, and a site's is that within a sphere whose radius is about 0.4 of its atom's shortest bond."], "caution": "Some of these results are doubtful; see the notes after them.", "structure": {"cell": {"a": 3.229, "b": 4.221, "c": 8.424}, "sites": [["Mo", "2a", 0, 0, 0], ["Mo", "4l", 0, 0.5, 0.2677], ["Ni", "2d", 0, 0, 0.5]], "relaxed_in": "r²SCAN", "starting_structure": "a calculated one from the Alexandria database"}, "values": {"magnetic_order": "ferromagnetic", "kind_of_order_is_decided_in_this_method": false, "net_moment_μB_per_formula_unit": 0.08, "magnetisation_T": 0.015, "site_moments_μB": {"Ni": 0.06}, "spin_polarisation_at_fermi_level_percent": -3, "list_of_orders": [{"order": "parallel spins", "energy_meV_per_magnetic_atom": 0}, {"order": "no moments", "energy_meV_per_magnetic_atom": 1.0}]}, "ground_state": {"method": "r²SCAN", "program": "dft", "energy_above_hull_meV_per_atom": 86}, "notes_on_the_results": {"notes": ["By their coarse meshes of k-points, the list's energies can be several meV off.", "The polarisation is averaged over about 0.1 eV, and is negative since it favours the minority spin.", "The magnetic order is undecided, since the lowest states are too close to rank with confidence. The values are for one of them. DFT often gives a metal weak moments that the real one lacks, so this one's may not be real.", "This is the lowest state found from seven collinear starts. The list's distances and energies, per Ni, are from rougher runs with fewer k-points, on the structure relaxed from parallel spins. With the two compared states relaxed and with the full k-points, the best other state lies 0.1 meV per Ni higher."]}}